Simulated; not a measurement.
{"formula": "Cr5Si3", "space_group": "I4/mcm", "property": "dilute substitutional solute", "of": {"solute": "Zr"}, "method": {"name": "r²SCAN supercell, relaxed in a fixed cell and corrected for its strain", "program": "dft", "known_error": "In pure non-magnetic metals, plain r²SCAN missed 22 measured heats of solution by 0.13 eV on average and up to 0.5, 32 changes of volume by 0.6 Å³ and up to 3.8, with transition metals' the worst, and 18 bindings with a vacancy by 0.07 eV and up to 0.2, and all three heats at saturation were 0.3 to 0.7 eV too high; no compound was checked; no magnet was checked in this functional."}, "notes": ["One atom of Zr took the place of one of Cr or Si in an antiferromagnetic supercell of 64 atoms that repeats every 9.3 Å, and the atoms were relaxed in the fixed cell. Each of five unlike sites was calculated.", "An element's sites are numbered in the order in which the structure lists them.", "The remaining notes are on the crystal's structure and ground state.", "A real form can lie above another if it is made at high pressure or temperature. DFT can also misrank two forms, as r²SCAN puts rutile above anatase, and hcp Co above bcc.", "r²SCAN puts the magnetic metals Cr, Fe and Co too low in energy beside many of their compounds, so one that has been made can seem unstable, most of all where that element is among its competing phases.", "r²SCAN can give a metal moments that are too large, or that the real one lacks, and can choose the wrong order."], "caution": "The crystal's structure or ground state is in some doubt; see the notes after the results.", "values": {"heat_of_solution_from_its_element_eV": null, "heat_of_solution_at_saturation_eV": null, "change_of_volume_Å3_per_solute_atom": null}, "structure": {"cell": {"a": 9.172, "c": 4.637}, "sites": [["Cr", "4b", 0, 0.5, 0.25], ["Cr", "16k", 0.078, 0.2262, 0], ["Si", "4a", 0, 0, 0.25], ["Si", "8h", 0.1647, 0.6647, 0]], "relaxed_in": "r²SCAN", "starting_structure": "a measured one from the Crystallography Open Database"}, "ground_state": {"method": "r²SCAN", "program": "dft", "energy_above_hull_meV_per_atom": 26, "magnetic_order": "antiferromagnetic"}, "notes_on_the_results": {"notes": ["With the Zr on Cr2, a check fails. It changes the moments of atoms over 5.1 Å away by up to 0.6 μB, so the supercell has left the crystal's magnetic state. So the numbers below are only as calculated, and none counts as a value.", "Its heat of solution on Cr2 is 0.02 eV, counted from ω-Zr (space group P6/mmm, lower in r²SCAN than its usual form). That is for the growth of the host that favours the solute most, with a chemical potential, counted from the element at 0 K, of −0.10 eV for Cr, in equilibrium with solid Cr₃Si from the Materials Project and solid CrSi₂ from the Materials Project. The heat would be 0.05 eV on Cr2, 1.09 eV on Cr1, 2.46 eV on Si2 and 3.76 eV on Si1, in the growth that favours each. At saturation the heat on Cr2 is 1.62 eV, with chemical potentials, counted from the elements at 0 K, of −1.61 eV for Zr and −0.10 eV for Cr, in equilibrium with solid Cr₃Si from the Materials Project, solid CrSi₂ from the Materials Project and solid ZrSi from the Materials Project. The higher the heat at saturation, the less dissolves.", "With the Zr on Cr2, relaxing moves the nearest atoms: 6 Si by 0.09 Å outwards on average; 5 Cr by 0.02 to 0.13 Å outwards. The Zr ends 0.07 Å off the site, and as nearest neighbours has 6 Si at 2.55 to 2.71 Å and 7 Cr at 2.60 to 3.02 Å. By the cell's stress and the host's bulk modulus, each atom of Zr would swell the crystal by 14.0 Å³, or 115% of a mean atom's volume. For the fixed cell's strain, 0.07 eV has been taken off its energy there. For a large misfit, larger cells changed the heats by up to 0.2 eV in our three tests, and may change them by more. The Zr itself has next to no moment. The cell has a net moment of 1.54 μB.", "On Cr2 the Zr would change the volume by +12.8 Å³, and has 6 Si at 2.56 to 2.74 Å and 7 Cr at 2.63 to 3.02 Å. On Cr1 it would change the volume by +14.2 Å³, and has 6 Cr at 2.42 to 2.85 Å and 4 Si at 2.57 to 2.61 Å.", "With the Zr on Si2 or Si1, a check fails. It changes the moments of atoms over 5.1 Å away by up to 0.4 μB, so the supercell has left the crystal's magnetic state. That bears only on a much dearer site's figure.", "No site between the atoms was calculated. Each cell was relaxed again after the Zr had been pushed 0.3 Å off its place, so that no symmetry could hold it. That lowered the cell's energy by 0.03 eV for the lone Zr on Cr1 and 0.17 eV for the lone Zr on Si1, and the results above are for those forms. A lower form may still have been missed. Zero-point motion and the entropy of vibrations are left out.", "The remaining notes are on the crystal's structure and ground state.", "The crystal lies 26 meV per atom above another structure of this formula, one built by analogy with a form of Mn₅Si₃, in space group P6_3/mcm.", "In its magnetic order, a distortion strains the crystal by up to 0.6% and shifts atoms by up to 0.04 Å, which is averaged out in the structure that is given."]}, "run_times": {"this_property": ["Choice of a supercell: 3 s on 16 vCPUs (AMD EPYC).", "r²SCAN single point (16 atoms, 960 k-points, spin-polarised): 3.1 min on 16 vCPUs (AMD EPYC).", "r²SCAN single point, 23 runs (spin-polarised): from 72 s (64 atoms, 3×3×3 k-mesh) to 21 min (64 atoms, 240 k-points) on 16 vCPUs (AMD EPYC), summing to 1.7 h.", "r²SCAN relaxation in a fixed cell, 17 runs (64 atoms, 3×3×3 k-mesh, spin-polarised): from 1.9 min (5 steps) to 6.7 min (9 steps) on 16 vCPUs (AMD EPYC), summing to 65 min.", "Together these used 45 vCPU-hours.", "Its runs, timed or not, include those on the perfect crystal, but not any shared ones behind its elements' energies and its competing phases."]}}